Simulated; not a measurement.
{"formula": "MgFeGaO4", "space_group": "Imma", "property": "band gap and magnetic moments under pressure", "method": {"name": "r²SCAN+U (U = 2.5 eV on Fe), from cells of slightly less and more volume with the shape and atoms relaxed, at 0 K", "program": "dft", "known_error": "In our tests of r²SCAN on nine mostly stiff crystals without moments, the gap's dE/d ln V was on average 1.0 eV from the measured one and its dE/dP 7 meV per GPa, though a soft crystal's error per GPa can be many times that, and those tests say nothing of a magnet's slopes."}, "notes": ["The remaining notes are on the crystal's structure and ground state.", "In our tests on oxides, the gap in r²SCAN with a U missed measured ones by 0.5 eV on average, and was about as often too wide as too narrow.", "r²SCAN+U can choose the wrong magnetic order, or give one to a crystal that really has none."], "values": {"gap_slope_with_pressure_meV_per_GPa": -7.1, "gap_slope_with_log_volume_eV": 1.28, "least_direct_gap_slope_with_log_volume_eV": 1.28, "log_moment_slope_with_log_volume": 0.02, "hydrostatic_bulk_modulus_GPa": 179}, "structure": {"cell": {"a": 5.948, "b": 5.929, "c": 8.426}, "sites": [["Mg", "4e", 0, 0.25, 0.6259], ["Fe", "4c", 0.25, 0.25, 0.25], ["Ga", "4a", 0, 0, 0], ["O", "8h", 0, 0.0182, 0.2367], ["O", "8i", 0.226, 0.25, 0.0084]], "relaxed_in": "r²SCAN+U (U = 2.5 eV on Fe)", "starting_structure": "a calculated one, made by putting other elements into a structure from the Materials Project or the Crystallography Open Database and relaxing it with the learned potential PET-OMat"}, "ground_state": {"method": "r²SCAN+U", "program": "dft", "energy_above_hull_meV_per_atom": 38, "band_gap_eV": 2.13, "magnetic_order": "antiferromagnetic"}, "notes_on_the_results": {"notes": ["With 2% less and more volume (steps of 0.02 in ln V), and the shape and atoms relaxed, in the same magnetic order, the pressure changes by +3.74 and −3.44 GPa, which is a bulk modulus of 179 GPa. Each 1% of volume changes a by 0.34%, b by 0.34% and c by 0.32%.", "The r²SCAN+U gap changes by −27 meV when squeezed and by +24 meV when stretched, so dE/d ln V is 1.28 eV and dE/dP is −7.1 meV per GPa.", "The gap stays direct, so the least direct gap has nearly the same slope.", "The integral of the spin density's size, which is 0.71 μB per atom, changes by −0.03% when squeezed and by +0.03% when stretched, so d ln m/d ln V is 0.02."]}, "run_times": {"this_property": ["r²SCAN+U relaxation in a fixed cell, 6 runs (28 atoms, 150 k-points, spin-polarised): from 24 s (3 steps) to 38 s (4 steps) on 16 vCPUs (AMD EPYC), summing to 3.1 min.", "r²SCAN+U single point with band energies, 3 runs (28 atoms, 150 k-points, bands at 48 k-points, spin-polarised): 24 to 30 s each on 16 vCPUs (AMD EPYC), summing to 81 s.", "Together these used 71 vCPU-minutes."]}}